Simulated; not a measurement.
{"formula": "IrSb3", "space_group": "Im-3", "property": "sound speeds, the Debye temperature, and rough estimates of the thermal conductivity", "method": {"name": "Christoffel's equation for sound, starting from the crystal as relaxed in PBEsol", "program": "dft", "run_in": "PBEsol", "by_quantity": ["Debye temperature, longitudinal speed of sound, transverse speed of sound: PBEsol, from the elastic constants"], "in_general": "The elastic constants, from strained cells in the ground state's own method, give the speeds and the Debye temperature. Cahill's model gives the conductivity of a glass, and Slack's formula a rough one for the crystal, with no scattering calculated and the anharmonicity guessed from Poisson's ratio. In our test on 51 measured crystals, with r²SCAN's elastic constants, Slack's was typically off by a factor of 2.6, either way. The ground state's own program gives the stresses. Our own scripts fit the elastic constants to them, and apply the published formulas."}, "structure": {"cell": {"a": 9.277}, "sites": [["Ir", "8c", 0.25, 0.25, 0.25], ["Sb", "24g", 0, 0.154, 0.34]], "relaxed_in": "PBEsol", "starting_structure": "a measured one from the Crystallography Open Database"}, "values": {"longitudinal_sound_speed_of_a_polycrystal_in_km/s": 4.59, "shear_sound_speed_of_a_polycrystal_in_km/s": 2.63, "Debye_mean_of_the_sound_speeds_in_km/s": 2.91, "highest_sound_speed_in_any_direction_in_km/s": 4.82, "lowest_sound_speed_in_any_direction_in_km/s": 2.45, "acoustic_impedance_of_a_polycrystal_in_MRayl": 42.6, "Debye_temperature_from_the_elastic_constants_in_K": 297, "least_lattice_thermal_conductivity_at_300_K_by_Cahill's_model_in_W/(m_K)": 0.6, "lattice_thermal_conductivity_at_300_K_by_Slack's_formula_in_W/(m_K)": 7.7}, "notes_on_the_results": {"notes": ["Sound, from the elastic constants by the DFT code's PBEsol: in a polycrystal 4.59 km/s lengthwise and 2.63 in shear, from a bulk modulus of 110 GPa, a shear modulus of 64.2 GPa and a density of 9.28 g/cm³. Its acoustic impedance is 42.6 MRayl.", "The three waves' speeds in km/s are 4.82, 2.45 and 2.45 along a. Over all directions they range from 2.45 to 4.82.", "Debye temperature: 297 K, from a mean speed of 2.91 km/s, which is over the single crystal's directions and weights the slowest waves most.", "Cahill's model gives 0.60 W/(m K) at 300 K for the conductivity that its lattice would have as a glass, which is roughly the least that it could have.", "Slack's formula gives 7.7 W/(m K) at 300 K, for 16 atoms in the primitive cell and a Grüneisen parameter of 1.53, which is only guessed from Poisson's ratio, 0.26. No scattering of phonons was calculated."]}, "run_times": {"this_calculation": ["PBEsol relaxation in a fixed cell for the elastic constants, 2 runs (16 atoms, 9×9×9 k-mesh, 5 steps): 2.9 to 3.5 min each on 16 vCPUs."]}}